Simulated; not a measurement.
{"formula": "Sc2Ge2O7", "space_group": "C2/m", "property": "core-level binding energy in X-ray photoemission", "of": {"line": "O 1s"}, "method": {"name": "HSE06 without the valence electrons' spin–orbit coupling, with a core electron taken out of one atom in a supercell of 55 atoms, and the valence electrons relaxed (ΔSCF)", "program": "dft", "known_error": "In our tests without moments, this calculation in HSE06 missed 25 measured lines of B to Ti by 0.45 eV on average, mostly on the low side."}, "notes": ["The hole leaves the supercell charged. The DFT code adds 0.66 eV for its periodic images, with the electrons' permittivity of 3.5 to 3.7 that it gives in r²SCAN.", "Counted from the valence band's top, an energy tells as much of that top as of the atom's charge, and a spectrum that is counted from the Fermi level would lie higher.", "The sites of O are numbered as the structure lists them, and a value without a site is the mean over its atoms.", "The energies are the calculation's own, with no measured line to set their scale. In the supercell, the DFT code's search for a lower state of the electrons was off. Satellites, vibrations and surfaces are left out.", "The remaining notes are on the crystal's structure and ground state.", "The gap in r²SCAN is typically 20 to 30% too narrow, by our tests."], "values": {"binding_energy_from_the_valence_band_top_eV": 526.69, "binding_energy_from_the_valence_band_top_by_site_eV": {"O1": 526.77, "O2": 526.77, "O3": 526.63}, "counted_from": "the valence band's top"}, "structure": {"cell": {"a": 6.569, "b": 8.696, "c": 4.921, "beta": 102.68}, "sites": [["Sc", "4g", 0, 0.3093, 0], ["Ge", "4i", 0.2369, 0, 0.4039], ["O", "2c", 0, 0, 0.5], ["O", "4i", 0.4128, 0, 0.7296], ["O", "8j", 0.2382, 0.1669, 0.2046]], "relaxed_in": "r²SCAN", "starting_structure": "a calculated one from the Open Quantum Materials Database"}, "ground_state": {"method": "r²SCAN", "program": "dft", "energy_above_hull_meV_per_atom": 11, "magnetic_order": "none"}, "notes_on_the_results": {"notes": ["The same calculation in plain r²SCAN gives a mean of 528.18 eV. Part of that difference is the core's own, and alike in all of the element's crystals.", "The remaining notes are on the crystal's structure and ground state.", "The crystal lies 11 meV per atom above another structure of this formula, one from the Materials Project in space group Fd-3m."]}, "run_times": {"this_property": ["HSE06 single point (11 atoms, 30 k-points): 11 s on 16 vCPUs (AMD EPYC).", "r²SCAN DFPT permittivity and Born charges with their ground state (11 atoms, 80 k-points, 80-point k-mesh for the density and further k-points of its own for the field's response): 8 s on 16 vCPUs (AMD EPYC).", "pydefect, image-charge correction: 2 s on 4 vCPUs (AMD EPYC).", "HSE06 ΔSCF core-level binding energy from a ground state and a spin-polarised core-hole run, 3 runs (55 atoms, 6 k-points): 9.4 to 14 min each on 16 vCPUs (AMD EPYC), summing to 36 min.", "r²SCAN single point (11 atoms, 30 k-points): 7 s on 4 vCPUs (AMD EPYC).", "r²SCAN ΔSCF core-level binding energy from a ground state and a spin-polarised core-hole run, 3 runs (55 atoms, 6 k-points): 26 to 50 s each on 16 vCPUs, summing to 1.9 min.", "Together these used 10 vCPU-hours."]}}